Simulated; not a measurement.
{"formula": "Ca2MnH6", "space_group": "Fm-3m", "property": "altermagnetism and spin splitting", "method": {"name": "r²SCAN", "program": "dft", "known_error": "Its classing of a given order agreed with a second analysis for all 137 antiferromagnets in our tests, so it is as sure as the calculated order and structure."}, "notes": ["These values belong to the calculated collinear order, which may well not be the real one, and another order would have others.", "The remaining notes are on the crystal's structure and ground state.", "r²SCAN can choose the wrong magnetic order, or give one to a crystal that really has none."], "caution": "The crystal's structure or ground state is in some doubt; see the notes after the results.", "values": {"is_altermagnet": false, "largest_spin_moment_within_a_sphere_μB": 0.77}, "structure": {"cell": {"a": 7.077}, "sites": [["Ca", "8c", 0.25, 0.25, 0.25], ["Mn", "4a", 0, 0, 0], ["H", "24e", 0.2331, 0, 0]], "relaxed_in": "r²SCAN", "starting_structure": "a calculated one, made by putting other elements into a structure from the Materials Project or the Crystallography Open Database and relaxing it with the learned potential PET-OMat"}, "ground_state": {"method": "r²SCAN", "program": "dft", "energy_above_hull_meV_per_atom": 0, "magnetic_order": "antiferromagnetic"}, "notes_on_the_results": {"notes": ["In the calculated order, spins are opposed in 2/3 of the Mn–Mn pairs at 5.00 Å and in none at 7.08 Å. The real crystal's pattern can be another.", "It isn't an altermagnet, since a translation takes one spin's atoms to the other's, which makes the two spins' bands the same at every k-point. None of the orders that were searched is one.", "The remaining notes are on the crystal's structure and ground state.", "In its magnetic order, a distortion strains the crystal by up to 2.1% and shifts atoms by up to 0.04 Å, which is averaged out in the structure that is given.", "Without a U, the gap in r²SCAN of a compound with moments on an open d shell can be several times too narrow."]}}